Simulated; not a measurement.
{"formula": "CrNiIr2", "space_group": "P4/mmm", "property": "relaxed structure and formation energy", "method": {"name": "r²SCAN", "program": "dft", "known_error": "On magnetic metals in our tests, it missed measured formation enthalpies by 0.08 eV per atom and volumes by 2% on average. Its competing phases and elements may have used any of our builds. Put on one zero, their energies agreed within 0.13 meV per atom in nine of ten, but about one magnetic run in fifty ended in another state."}, "notes": ["A learned potential took the relaxation's first steps, and DFT finished it. No distortion of lower symmetry was looked for, except any that an order of spins or orbitals brings, so the crystal may be unstable against one.", "The values with spin–orbit coupling rest on a further run, with no atom moved and the spins started along c. All the others leave it out.", "The hull is built from a list of measured and predicted phases of these elements, in the same method. Most of those were relaxed by a learned potential and then loosely by DFT, which in a few left the potential's cell as it was.", "In our tests the cohesive energies of 22 transition metals missed by 0.4 eV per atom on average, and a compound carries its elements' errors in proportion.", "The states at the Fermi level are averaged over about 0.1 eV.", "The formation energy is relative to antiferromagnetic bcc Cr, ferromagnetic fcc Ni and fcc Ir.", "Our list of phases has no other structure of this formula, so none was compared.", "r²SCAN puts the magnetic metals Cr, Fe and Co too low in energy beside many of their compounds, so one that has been made can seem unstable, most of all where that element is among its competing phases. In our tests, the formation energies of CoSb, Co₂P, Zr₂Co, HfCo₂, FeGe, FeSi and Cr₃Si lay about 0.1 to 0.2 eV per atom above measured ones, but those of Pt's alloys with Cr or Fe (CrPt₃, FePt, FePt₃ and Fe₃Pt) lay about as far below.", "r²SCAN can give a metal moments that are too large, or that the real one lacks, and can choose the wrong order."], "values": {"formation_energy_eV_per_atom": -0.122, "energy_above_hull_meV_per_atom": 65, "cohesive_energy_eV_per_atom": 5.72, "band_gap_eV": 0.0, "states_at_fermi_level_per_eV_per_atom": 1.28, "unenhanced_sommerfeld_coefficient_mJ_per_K2_per_mol_of_atoms": 3.01, "density_g_per_cm3": 15.87, "volume_Å3_per_atom": 12.95, "magnetic_order": "ferrimagnetic", "kind_of_order_is_decided_in_this_method": true, "net_moment_μB_per_formula_unit": 1.54, "formation_energy_with_spin_orbit_eV_per_atom": -0.131, "band_gap_with_spin_orbit_eV": 0.0, "states_at_fermi_level_with_spin_orbit_per_eV_per_atom": 1.21, "dimensions_of_bonding": 3, "is_polar": false, "nearest_neighbours_Å": {"Cr–Ir": 2.62, "Ni–Ir": 2.62}, "neighbours": {"Cr": "8 Ir at 2.62 Å and 4 Ni at 2.68 Å [cuboctahedron]", "Ni": "8 Ir at 2.62 Å and 4 Cr at 2.68 Å [cuboctahedron]", "Ir": "4 Cr at 2.62 Å, 4 Ni at 2.62 Å and 4 Ir at 2.68 Å [cuboctahedron]"}, "shortest_distances_of_other_pairs_Å": {"Cr–Cr": 3.61, "Ni–Ni": 3.61}, "lowest_mixture_of_other_formulas": [{"formula": "CrIr3", "space_group": "Pm-3m", "share_of_atoms": 0.5, "formation_energy_eV_per_atom": -0.249, "structure_is_from": "the Materials Project"}, {"formula": "CrIr", "space_group": "Pmma", "share_of_atoms": 0.25, "formation_energy_eV_per_atom": -0.249, "structure_is_by_analogy": true}, {"formula": "Ni", "share_of_atoms": 0.25}], "energy_above_that_mixture_meV_per_atom": 65}, "structure": {"cell": {"a": 3.786, "c": 3.613}, "sites": [["Cr", "1a", 0, 0, 0], ["Ni", "1c", 0.5, 0.5, 0], ["Ir", "2e", 0, 0.5, 0.5]], "relaxed_in": "r²SCAN", "before_relaxation": {"source": "a calculated one from the Alexandria database", "space_group": "P4/mmm", "cell": {"a": 3.803, "c": 3.635}, "sites": [["Cr", "1a", 0, 0, 0], ["Ni", "1c", 0.5, 0.5, 0], ["Ir", "2e", 0, 0.5, 0.5]]}}, "run_times": {"relaxation_and_ground_state": ["The learned potential PET-OMat, first guess at the structure, which DFT may not use (4 atoms): 10 s on 4 vCPUs (Intel Xeon).", "r²SCAN single point, 2 runs (4 atoms, spin-polarised): 15 s (180 k-points) and 37 s (864 k-points, light settings) on 4 vCPUs (Intel Xeon).", "r²SCAN relaxation (4 atoms, 686 k-points, spin-polarised, 9 steps): 43 s on 4 vCPUs (Intel Xeon).", "r²SCAN relaxation, 3 runs (spin-polarised): from 10 s (8 atoms, 392 k-points, 5 steps) to 22 s (4 atoms, 3,888 k-points, 6 steps) on 16 vCPUs, summing to 50 s.", "r²SCAN single point, 9 runs: from 7 s (4 atoms, 864 k-points, light settings) to 43 s (8 atoms, 10×10×10 k-mesh, spin-polarised) on 4 vCPUs (Intel Xeon), summing to 3.0 min.", "r²SCAN single point, 2 runs (spin-polarised): 19 s (16 atoms, 256 k-points, light settings) and 29 s (8 atoms, 880 k-points) on 16 vCPUs (Intel Xeon).", "r²SCAN single point with band energies (4 atoms, 3,888 k-points, bands at 356 k-points, spin-polarised): 16 s on 16 vCPUs (Intel Xeon).", "r²SCAN single point with density of states (4 atoms, 2,662 k-points, spin-polarised): 43 s on 4 vCPUs (Intel Xeon).", "r²SCAN+SOC single point with density of states (4 atoms, 2,662 k-points): 39 s on 16 vCPUs (Intel Xeon).", "Together these used 63 vCPU-minutes."]}}